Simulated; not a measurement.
{"formula": "LaMg2TaN4", "space_group": "Pmn2_1", "property": "Raman spectrum", "method": {"name": "harmonic modes at Γ, from force constants, Born charges and Raman tensors by perturbation theory in r²SCAN, with Placzek's formula for a powder's areas at 532 nm and 300 K, off resonance", "program": "The DFT code, with our own scripts for the modes, their symmetries and their areas", "known_error": "In our tests on 40 insulators, half of 110 measured Raman lines were met within 1.4%, and nine in ten within 7%; the line of largest area was the one that is measured strongest in 8 of 10 crystals (whose spectra we took from memory), and no efficiency was set against a measured one."}, "notes": ["Strongest means of largest area. Widths aren't calculated, and a narrow line may stand taller.", "Only a few kinds of bond are examined in naming a mode's motion, so it may also stretch others.", "Polar modes are given at their transverse frequencies, with only the Raman area that is scattered within about 15 cm⁻¹ of those. Their longitudinal and oblique waves scatter at other frequencies, and are left out of the lines, the total and the shares.", "The values leave out spin–orbit coupling.", "The remaining notes are on the crystal's structure and ground state.", "The gap in r²SCAN is typically 20 to 30% too narrow, by our tests."], "values": {"lines_allowed_by_symmetry": 45, "strongest_line_cm-1": 823, "strongest_line_percent_of_area": 14, "strongest_line_efficiency_1e-9_per_cm_per_sr": 140, "total_efficiency_1e-9_per_cm_per_sr": 1000, "lines": [{"frequency_cm-1": 82, "symmetry": "A2", "area_percent_of_strongest": 16, "kinetic_energy_and_motion": "La 61%, Ta 29%"}, {"frequency_cm-1": 100, "symmetry": "A1", "area_percent_of_strongest": 47, "kinetic_energy_and_motion": "La 90%"}, {"frequency_cm-1": 104, "symmetry": "B2", "area_percent_of_strongest": 2, "kinetic_energy_and_motion": "La 81%, Ta 17%"}, {"frequency_cm-1": 131, "symmetry": "A1", "area_percent_of_strongest": 16, "kinetic_energy_and_motion": "Ta 73%"}, {"frequency_cm-1": 136, "symmetry": "B2", "area_percent_of_strongest": 4, "kinetic_energy_and_motion": "Ta 58%, La 30%"}, {"frequency_cm-1": 150, "symmetry": "A1", "area_percent_of_strongest": 44, "kinetic_energy_and_motion": "La 52%, Ta 37%"}, {"frequency_cm-1": 157, "symmetry": "B2", "area_percent_of_strongest": 9, "kinetic_energy_and_motion": "La 48%, Ta 44%"}, {"frequency_cm-1": 162, "symmetry": "B1", "area_percent_of_strongest": 5, "kinetic_energy_and_motion": "La 55%, Ta 25%"}, {"frequency_cm-1": 176, "symmetry": "A2", "area_percent_of_strongest": 8, "kinetic_energy_and_motion": "Ta 60%, La 28%"}, {"frequency_cm-1": 192, "symmetry": "A2", "area_percent_of_strongest": 2, "kinetic_energy_and_motion": "Mg 63%, N 35%"}, {"frequency_cm-1": 250, "symmetry": "B1", "area_percent_of_strongest": "<1", "kinetic_energy_and_motion": "Mg 77%"}, {"frequency_cm-1": 254, "symmetry": "A2", "area_percent_of_strongest": "<1", "kinetic_energy_and_motion": "Mg 79%, N 19%"}, {"frequency_cm-1": 269, "symmetry": "B2", "area_percent_of_strongest": 5, "kinetic_energy_and_motion": "N 48%, Mg 47%"}, {"frequency_cm-1": 272, "symmetry": "A1", "area_percent_of_strongest": 7, "kinetic_energy_and_motion": "Mg 67%, Ta 17%"}, {"frequency_cm-1": 273, "symmetry": "B1", "area_percent_of_strongest": "<1", "kinetic_energy_and_motion": "Mg 63%, N 18%, Ta 16%"}, {"frequency_cm-1": 299, "symmetry": "A1", "area_percent_of_strongest": 18, "kinetic_energy_and_motion": "N 45%, Mg 40%"}, {"frequency_cm-1": 308, "symmetry": "B2", "area_percent_of_strongest": 15, "kinetic_energy_and_motion": "Mg 60%, N 34%"}, {"frequency_cm-1": 309, "symmetry": "A2", "area_percent_of_strongest": 6, "kinetic_energy_and_motion": "Mg 91%"}, {"frequency_cm-1": 312, "symmetry": "A1", "area_percent_of_strongest": 5, "kinetic_energy_and_motion": "Mg 93%"}, {"frequency_cm-1": 328, "symmetry": "B1", "area_percent_of_strongest": 2, "kinetic_energy_and_motion": "Mg 84%"}, {"frequency_cm-1": 329, "symmetry": "B2", "area_percent_of_strongest": 2, "kinetic_energy_and_motion": "Mg 82%"}, {"frequency_cm-1": 347, "symmetry": "A1", "area_percent_of_strongest": 12, "kinetic_energy_and_motion": "N 65%, Mg 34%"}, {"frequency_cm-1": 372, "symmetry": "B2", "area_percent_of_strongest": 2, "kinetic_energy_and_motion": "Mg 66%, N 29%"}, {"frequency_cm-1": 377, "symmetry": "A2", "area_percent_of_strongest": 43, "kinetic_energy_and_motion": "N 83%"}, {"frequency_cm-1": 384, "symmetry": "B1", "area_percent_of_strongest": 13, "kinetic_energy_and_motion": "N 83%, Mg 17%"}, {"frequency_cm-1": 387, "symmetry": "A2", "area_percent_of_strongest": 4, "kinetic_energy_and_motion": "N 71%, Mg 28%"}, {"frequency_cm-1": 405, "symmetry": "B2", "area_percent_of_strongest": 61, "kinetic_energy_and_motion": "N 90%"}, {"frequency_cm-1": 408, "symmetry": "A1", "area_percent_of_strongest": 57, "kinetic_energy_and_motion": "N 77%, Mg 22%"}, {"frequency_cm-1": 410, "symmetry": "B1", "area_percent_of_strongest": 20, "kinetic_energy_and_motion": "N 85%"}, {"frequency_cm-1": 469, "symmetry": "B1", "area_percent_of_strongest": 5, "kinetic_energy_and_motion": "N 87%"}, {"frequency_cm-1": 472, "symmetry": "A1", "area_percent_of_strongest": 10, "kinetic_energy_and_motion": "N 79%, Mg 19%"}, {"frequency_cm-1": 481, "symmetry": "A2", "area_percent_of_strongest": 8, "kinetic_energy_and_motion": "N 89%"}, {"frequency_cm-1": 498, "symmetry": "B2", "area_percent_of_strongest": 5, "kinetic_energy_and_motion": "N 81%, Mg 16%"}, {"frequency_cm-1": 502, "symmetry": "B1", "area_percent_of_strongest": 6, "kinetic_energy_and_motion": "N 86%"}, {"frequency_cm-1": 503, "symmetry": "A2", "area_percent_of_strongest": 9, "kinetic_energy_and_motion": "N 82%, Mg 17%"}, {"frequency_cm-1": 514, "symmetry": "B2", "area_percent_of_strongest": 11, "kinetic_energy_and_motion": "N 93%"}, {"frequency_cm-1": 514, "symmetry": "A1", "area_percent_of_strongest": 27, "kinetic_energy_and_motion": "N 94%"}, {"frequency_cm-1": 626, "symmetry": "A1", "area_percent_of_strongest": 32, "kinetic_energy_and_motion": "N 92%; stretches Ta–N"}, {"frequency_cm-1": 650, "symmetry": "A1", "area_percent_of_strongest": 10, "kinetic_energy_and_motion": "N 93%; stretches Ta–N"}, {"frequency_cm-1": 659, "symmetry": "B1", "area_percent_of_strongest": 11, "kinetic_energy_and_motion": "N 92%; stretches Ta–N"}, {"frequency_cm-1": 659, "symmetry": "B2", "area_percent_of_strongest": 4, "kinetic_energy_and_motion": "N 94%; stretches Ta–N"}, {"frequency_cm-1": 695, "symmetry": "A2", "area_percent_of_strongest": 40, "kinetic_energy_and_motion": "N 92%; stretches Ta–N"}, {"frequency_cm-1": 700, "symmetry": "B2", "area_percent_of_strongest": 1, "kinetic_energy_and_motion": "N 94%; stretches Ta–N"}, {"frequency_cm-1": 823, "symmetry": "A1", "area_percent_of_strongest": 100, "kinetic_energy_and_motion": "N 100%; stretches Ta–N"}, {"frequency_cm-1": 839, "symmetry": "B2", "area_percent_of_strongest": 2, "kinetic_energy_and_motion": "N 98%; stretches Ta–N"}], "optical_modes_by_where_symmetry_allows_them": {"Raman": "10A2", "Raman and infrared": "13A1 + 9B1 + 13B2"}, "mean_electronic_permittivity": 5.42}, "structure": {"cell": {"a": 7.399, "b": 5.925, "c": 5.478}, "sites": [["La", "2a", 0, 0.1785, 0], ["Mg", "4b", 0.2493, 0.3316, 0.4849], ["Ta", "2a", 0, 0.8061, 0.4801], ["N", "2a", 0, 0.1348, 0.5342], ["N", "2a", 0, 0.7853, 0.1264], ["N", "4b", 0.2159, 0.6612, 0.6066]], "relaxed_in": "r²SCAN", "starting_structure": "a calculated one from the Alexandria database"}, "ground_state": {"method": "r²SCAN", "program": "dft", "energy_above_hull_meV_per_atom": 15, "magnetic_order": "none"}, "notes_on_the_results": {"notes": ["In the vibration at 823 cm⁻¹, with the largest move of an atom taken as 0.1 Å, the first-order changes of length include +0.07 to +0.10 Å for Ta–N (1.94 to 1.97 Å long, and changing most at 1.94), −0.05 to −0.03 Å for Mg–N (2.08 to 2.20 Å long, and changing most at 2.09) and −0.05 to −0.02 Å for La–N (2.38 to 2.56 Å long, and changing most at 2.38).", "For the three strongest lines, the sites with at least 15% of the kinetic energy are: N3 (61%), N2 (21%) and N1 (18%) in the A1 line at 823 cm⁻¹; N2 (72%) and N1 (16%) in the B2 line at 405 cm⁻¹; N2 (61%) and Mg (22%) in the A1 line at 408 cm⁻¹. An element's sites are numbered in the structure's order.", "A separate calculation of its harmonic spectrum, by frozen waves, found no imaginary mode at its own wavevectors."]}, "run_times": {"this_property": ["r²SCAN DFPT Γ-point phonons, permittivity and Born charges with their ground state (16 atoms, 36 k-points, further k-points of its own for the field's response): 78 s on 16 vCPUs (Intel Xeon).", "r²SCAN DFPT Raman tensors and χ⁽²⁾ with their ground state (16 atoms, 3×3×3 k-mesh, 80-point k-mesh for the density and further k-points of its own for the field's response): 3.2 min on 16 vCPUs (Intel Xeon).", "Together these used 73 vCPU-minutes."]}}